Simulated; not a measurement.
{"fragment": "NH2NH", "formula": "H3N2", "covered_by": "NH*, 10 in the cell, or 9.8 a nm²", "face": "Ru(0001)", "about": "Part of a network of reactions for the thermal atomic layer deposition of Ru on itself. The slab was cut from the crystal at rev-vdW-DF2's lattice (a = 2.711, c = 4.276 Å), and is 6.4 Å thick, with its lowest 50% of atoms held. In rev-vdW-DF2's tests of this slab with Cl, CO and an adatom, a finer k-mesh than the energies' moved an energy of adsorption by up to 0.01 eV (0.5%), a wider cell (where the site was the same) by 0.01 eV (0.6%), and more held layers by 0.07 eV (3.3%), where the percentages are of those energies' mean size.", "method": "Plane-wave PAW DFT in our DFT code. rev-vdW-DF2 made the structures and vibrations, from starts that learned potentials proposed, and r²SCAN+rVV10, optB88-vdW and RPBE are single points on those structures. optB88-vdW is close kin to rev-vdW-DF2, so their agreement shows little. RPBE has no dispersion, so it binds large fragments too weakly, to the slab and to each other. A star marks what is adsorbed. Energies are electronic, with no zero-point energy unless they say so. PET-MAD ran with D3 dispersion. The slab is Ru64, with its lowest 32 atoms held, in a cell of 1.02 nm² by 22.5 Å, with a dipole correction. Its k-mesh is 2×2 shifted for structures and 3×3 shifted for energies, which are extrapolated from a Gaussian smearing of 0.2 eV. Each energy had a search for lower electronic states. rev-vdW-DF2's also tested for a magnet, and the other methods have spin only where it found one. In a bond or a structure the slab's atoms are marked (s) and the layer's (l), and z is from the slab's highest atom under the layer alone. Atoms count as bonded within 1.22 times the sum of their covalent radii plus 0.1 Å, and hollows of different stacking aren't told apart. Wavenumbers are with the slab held still, so by the reduced mass the stretch of a bond to one of its atoms is too low, by up to about half where that atom is much the lighter. The layer is held still too, so the stretch of a heavy atom's bond to one of its light atoms can be several times too low. The layer's copies are spectators, and whatever the equation names is added to them. Every structure has that same count, which stay whole on the slab but are arranged anew, and its energy is taken against the layer alone, as its own search arranged it, which needn't be the lowest way. What is added can squeeze the spectators into the rest of a small cell, which can cost more than on a wide face at this coverage. Only a metal atom that is added, bare or in a complex, may bond to spectators, and not if one of its ligands is their like. Any other bond to one counts as another species, and so as another step. Whether such a layer would form, or last at a process's temperature, isn't tested here.", "the_layer_alone_in_rev-vdW-DF2": {"copies_by_their_bonds": {"N to 3 Ru": 10}}, "known_errors": ["Against 9 binding energies of H, O and small molecules on Ru, Rh and Ir, derived from measurements, the mean absolute error was 0.33 eV (29% of the mean size) in rev-vdW-DF2, 0.49 (43%) in r²SCAN+rVV10, 0.33 (29%) in optB88-vdW and 0.29 (25%) in RPBE. In rev-vdW-DF2, all of them were too strong. RPBE's error is mostly that of NH₃ and two alkanes, which it binds too weakly or not at all. In rev-vdW-DF2, 7 differences between them of over 0.2 eV (0.61 on average) were 25% off, and 100% had the right sign. So rev-vdW-DF2 missed our pass mark (0.2 eV and 25%, with differences under 50% off and 85% right in sign). Trends between faces are barely tested. No measured case had a halogen, a precursor or a large ligand, or was on Mo or a compound.", "That check is of clean faces. Among spectators only two values were checked, water's binding among O on Ru and CO's barrier to burning among O on Rh (with 0.44 of a layer, against the measured 0.5), and the mean absolute error was 0.18 eV (20% of the mean size) in rev-vdW-DF2, 0.33 (37%) in r²SCAN+rVV10, 0.18 (21%) in optB88-vdW and 0.27 (30%) in RPBE. These are too few for a pass.", "A lower arrangement may exist. A fragment that is no step's reactant has seldom had such a start.", "Of 161 random states and tops on covered faces, a search twice as long from another seed found one lower by over 0.1 eV for 29 (18%), by 1.12 eV at most, and only a higher one for 25. It found one for 1 of the 2 that had none.", "In 14 random cases with no spin in the narrower cells, VASP's r²SCAN+rVV10 gave the saddles' heights over their two ends within 0.008 eV of this program's on average (1.0% of their mean size), and 0.04 eV at worst."], "search": "The learned potential PET-MAD relaxed 56 starts, and then 32 changes to the lowest. Some were set aside, as a spectator broke up (6 starts). Another learned potential relaxed the lowest again. DFT relaxed 5 of the proposed structures.", "reaction": "2 NH3(g) → NH2NH* + 1.5 H2(g)", "its_energy_eV": {"covered": {"rev-vdW-DF2": 1.77, "r²SCAN+rVV10": 1.73, "optB88-vdW": 1.76, "RPBE": 3.0, "range": "1.27 eV, 62% of their mean size (0.04 eV without RPBE)", "signs": "agree"}, "clean": {"rev-vdW-DF2": 0.04, "r²SCAN+rVV10": 0.05, "optB88-vdW": 0.08, "RPBE": 1.09}}, "rise_from_the_clean_face_eV": {"rev-vdW-DF2": 1.73, "r²SCAN+rVV10": 1.68, "optB88-vdW": 1.68, "RPBE": 1.92, "range": "0.24 eV, 14% of their mean size (0.05 eV without RPBE)", "signs": "agree"}, "in_rev-vdW-DF2": {"bonded": "N to 1 Ru (×2)", "bonded_on_the_clean_face": "N to 2 Ru; N to 1 Ru", "bonds_to_the_slab_Å": {"N1–Ru(s)": [2.09], "N3–Ru(s)": [2.18]}, "own_bonds_Å": {"N1–H2": 1.03, "N1–N3": 1.45, "N3–H4": 1.03, "N3–H5": 1.03}, "bader_charge_e": -0.31, "bader_charges_e": {"N1": -0.66, "H2": 0.32, "N3": -0.67, "H4": 0.36, "H5": 0.33}, "work_function_eV": {"the_layer_alone": 2.71, "with_it": 2.51}, "wavenumbers_cm-1": "145 199 237 373 456 581 669 877 1054 1153 1369 1516 3225 3291 3325", "to_the_nearest_spectators_Å": ["H2–N(l) 2.43", "H2–N(l) 2.69", "N3–N(l) 2.73"], "structure_Å": "N1 0.00 0.00 1.85; H2 0.52 0.83 2.17; N3 0.93 -1.11 1.95; H4 1.86 -0.82 2.27; H5 0.54 -1.81 2.59; Ru(s) -0.13 0.20 -0.23; Ru(s) 1.20 -2.00 -0.02; N(l) 2.58 1.70 1.21; N(l) -0.14 3.21 1.11; N(l) 1.24 -3.67 1.07"}, "run_times": ["a search for a fragment's layers with the learned potential PET-MAD (104 atoms): 1,012 s on 16 vCPUs (AMD EPYC).", "anneals by molecular dynamics, and relaxations with a learned potential, and not DFT (84 atoms): 112 s on one shared H100.", "relaxations with a learned potential, and not DFT, 2 runs (84 to 89 atoms): 1 s each on one shared H100.", "rev-vdW-DF2 relaxation of a slab in our DFT code, 10 runs (84 to 89 atoms): 34 to 119 s each on 16 vCPUs (AMD EPYC, Intel Xeon).", "rev-vdW-DF2 single point on a slab in our DFT code, with a search for lower electronic states, 4 runs (84 to 89 atoms): 15 to 281 s each on 16 vCPUs (AMD EPYC).", "a search for a fragment's poses with the learned potential PET-MAD (69 atoms): 149 s on 16 vCPUs (AMD EPYC).", "a search for a fragment's poses among spectators with the learned potential PET-MAD (89 atoms): 156 s on 16 vCPUs (Intel Xeon).", "r²SCAN+rVV10 single point on a slab in our DFT code, with a search for lower electronic states, 2 runs (84 to 89 atoms): 114 to 131 s each on 16 vCPUs (AMD EPYC).", "optB88-vdW single point on a slab in our DFT code, with a search for lower electronic states, 2 runs (84 to 89 atoms): 36 to 53 s each on 16 vCPUs (AMD EPYC).", "RPBE single point on a slab in our DFT code, with a search for lower electronic states, 2 runs (84 to 89 atoms): 31 to 42 s each on 16 vCPUs (AMD EPYC).", "rev-vdW-DF2 force constants of an adsorbate by finite differences in our DFT code (89 atoms): 418 s on 16 vCPUs (AMD EPYC)."]}